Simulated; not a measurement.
{"formula": "SrZr4(AsO4)6", "space_group": "R-3", "property": "point defect", "of": {"defect": "Zr on As's site"}, "method": {"name": "r²SCAN supercell at one k-point, searched from several starting structures in PBEsol, corrected for its size, and set against HSE06's band edges", "program": "VASP 6.6.1, with our DFT code for the band edges and the permittivity, and pydefect 0.10.1 for the correction"}, "notes": ["Charges from +3 to −1 were calculated, in a supercell of 105 atoms whose images lie 9.6 Å apart. There, at one mean-value k-point, away from Γ, VASP relaxed 20 defect structures with PBEsol, and then, with r²SCAN, the best at each charge that the defect held. A relaxation stops, often at its first step in the second functional, once it is predicted to gain under 4 meV more in the first or 8 meV in the second, and that gain is counted. One that runs out of steps may have up to 50 meV left. The size correction (after Kumagai and Oba) uses a static permittivity of 9.4 to 12.5 by axis.", "The remaining notes are on the crystal's structure and ground state.", "The gap in r²SCAN is typically 20 to 30% too narrow, by our tests."], "caution": "Some of these results are doubtful; see the notes after them.", "values": {"stable_charges": null, "transition_levels": null, "formation_energy_with_fermi_level_at_valence_band_top_eV": null, "formation_energy_with_fermi_level_in_mid_gap_eV": null}, "structure": {"cell": {"a": 8.992, "c": 24.056}, "sites": [["Sr", "3a", 0, 0, 0], ["Zr", "6c", 0, 0, 0.1469], ["Zr", "6c", 0, 0, 0.3561], ["As", "18f", 0.0073, 0.287, 0.7477], ["O", "18f", 0.0131, 0.1811, 0.0862], ["O", "18f", 0.0019, 0.8111, 0.192], ["O", "18f", 0.0727, 0.2191, 0.4016], ["O", "18f", 0.0805, 0.216, 0.696]], "relaxed_in": "r²SCAN", "starting_structure": "a calculated one from the Materials Project"}, "ground_state": {"method": "r²SCAN", "program": "our DFT code", "energy_above_hull_meV_per_atom": 0, "magnetic_order": "none"}, "notes_on_the_results": {"notes": ["The band edges are HSE06's, by our DFT code, 6.4 eV apart. Aligned by the mean electrostatic potential, HSE06's valence-band top lies 0.81 eV below r²SCAN's, and its conduction-band bottom 0.44 eV above r²SCAN's, whose gap is 5.15 eV with the supercell's settings. Unless it is said below, a deep level stays put while those edges move, so its depth changes by that edge's shift.", "The defect's levels aren't settled, since at a charge of +3 a run didn't finish or didn't settle.", "The study goes on without counting those runs of the defect, so none of the numbers below is settled. As the Fermi level rises through the gap, the defect's charge goes from +3 to +2, then 0, then −1. (+3/+2) lies 0.75 eV above the valence-band top and 5.65 eV below the conduction-band bottom. (+2/0) lies 1.57 eV above the valence-band top and 4.83 eV below the conduction-band bottom. It takes more than one electron at once (negative U), and there the charge +1 lies 0.39 eV higher. (0/−1) lies 1.72 eV above the valence-band top and 4.68 eV below the conduction-band bottom: its hole traps itself on a single O (one with 1 Sr and 2 Zr neighbours). That comes from the closed shell's own orbital, counted from the band edge, which avoids the self-interaction that spreads such a carrier. This level moves with that edge, so HSE06's shift is no part of its depth. A missing state could only deepen the acceptor level.", "At a charge of −1, it has 4 O at 1.94 to 2.03 Å, where As had 4 O at 1.68 Å, and lies 0.3 Å off the site, and one O atom has moved 0.7 Å towards the defect's site. At a charge of +2, with one unpaired electron and 97% of the atoms' spin on two O, it has 4 O at 1.91 to 2.30 Å, where As had 4 O at 1.68 Å (of which 1 O is now 3.19 Å away), and lies 2.1 Å off the site, and one O atom has moved 1.8 Å off its site, and two O have formed a bond of 1.35 Å. At a charge of +3, it has 3 O at 1.91 to 2.29 Å, where As had 4 O at 1.68 Å (of which 2 O are now 2.37 to 3.25 Å away), and lies 2.1 Å off the site, and one O atom has moved 2.0 Å off its site, and two O have formed a bond of 1.34 Å. At a charge of 0 the defect has the trapped hole. 77% of its orbital is on one O, with 10% on another O nearby. The first O's 2 bonds to Zr, of 2.00 to 2.03 Å, lengthen by between 0.09 and 0.17 Å, and its bond to Sr, of 2.88 Å, lengthens by 0.63 Å. The O moves 0.27 Å relative to those neighbours.", "Formation energy, not settled: 2.09 eV with the Fermi level in mid-gap (−0.32 eV at the valence-band top and −1.11 eV at the conduction-band bottom), under the conditions of growth that favour the defect most, with chemical potentials, counted from the elements at 0 K, of −9.03 eV for Zr and −2.06 eV for As, in equilibrium with O₂ gas at 1000 K and 1 bar, solid SrAs₂O₆ from the Materials Project and solid ZrO₂ from the Materials Project. Under the conditions that favour it least, it costs 0.74 eV more. Where the energy is below zero, the defect would form until it had moved the Fermi level.", "At a charge of 0 the defect can capture an electron from the conduction-band bottom, which frees 4.68 eV. Its luminescence isn't settled, since its levels aren't, so these numbers are only for information. The atoms then move, by 7.6 amu^½ Å in mass-weighted distance, and give 1.53 eV to phonons, so the emission peaks at 3.15 eV. Of that relaxation, 0.38 eV is the correction for the cell's size, mostly for the ions' polarisation beyond it. The motion and its forces are only those within the cell. By the forces that set off that motion, the phonons' mean energy is 59 meV, and so the Huang–Rhys factor is 26. That makes the band 0.71 eV wide at half its height in the cold, and 0.78 eV at 300 K. The two states' parabolas cross 1.6 eV up, which is the classical barrier to capture without light. Any error in HSE06's gap passes into these energies.", "At a charge of +3 at least one starting structure didn't settle, or rearranged the whole cell, and is left out. Where Zr has a partly filled d or f shell, its levels are less sure, since r²SCAN misplaces such a shell.", "At a charge of +2 and +3 it has moved so far that it is really an interstitial beside a vacancy. This Zr has no valence electron left to give once the defect's charge is −1, so at +3 the further holes are on the host's atoms. Only the nearest neighbours are listed, so longer bonds may be left out."], "on_the_method": {"known_error": "This sort of defect wasn't checked systematically, but donors' levels deeper than 0.1 eV were 0.4 eV from measured ones on average, and anion vacancies' 0.6 eV; formation energies were 0.5 eV off for Schottky and Frenkel pairs, nearly all in halides, and a like calculation of neutral oxygen vacancies was 0.8 eV off."}}, "run_times": {"this_property": ["Our DFT code, r²SCAN single point (35 atoms, 16 k-points): 10 s on 4 vCPUs (AMD EPYC).", "Our DFT code, HSE06 single point with band energies (35 atoms, 16 k-points, bands at 2 k-points): 2.6 min on 16 vCPUs (AMD EPYC).", "Our DFT code, r²SCAN single point with band energies (35 atoms, 50 k-points, bands at 4 k-points): 12 s on 16 vCPUs (AMD EPYC).", "Our DFT code, r²SCAN DFPT Γ-point phonons, permittivity and Born charges with their ground state (35 atoms, 16 k-points, further k-points of its own for the field's response): 83 s on 16 vCPUs (AMD EPYC).", "pydefect, finite-size charge corrections, 33 runs: 2 to 7 s each on 4 vCPUs, summing to 1.8 min.", "Its runs, timed or not, include those on the perfect crystal, and any on an element, but not those behind its hull of competing phases."]}}